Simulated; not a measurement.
{"formula": "Rb4ClF3", "space_group": "Cmmm", "property": "relaxed structure and formation energy", "method": {"name": "r²SCAN+rVV10", "program": "dft"}, "notes": ["A learned potential took the relaxation's first steps, and DFT finished it. No distortion of lower symmetry was looked for, except any that an order of spins or orbitals brings, so the crystal may be unstable against one.", "The hull is built from a list of measured and predicted phases of these elements, in the same method. Most of those were relaxed by a learned potential and then loosely by DFT, which in a few left the potential's cell as it was.", "A label such as Rb1 counts that element's sites, in the structure's order.", "The formation energy is relative to bcc Rb, Cl₂ molecules and F₂ molecules.", "Our list of phases has no other structure of this formula, so none was compared.", "The gap of a halide in r²SCAN+rVV10 is typically 25 to 35% too narrow, by our tests."], "structure": {"cell": {"a": 8.3, "b": 11.716, "c": 4.121}, "sites": [["Rb", "4g", 0.221, 0, 0], ["Rb", "4j", 0, 0.2364, 0.5], ["Cl", "2c", 0.5, 0, 0.5], ["F", "2d", 0, 0, 0.5], ["F", "4e", 0.25, 0.25, 0]], "relaxed_in": "r²SCAN+rVV10", "before_relaxation": {"source": "a calculated one from the Alexandria database", "space_group": "Cmmm", "cell": {"a": 8.54, "b": 12.034, "c": 4.207}, "sites": [["Rb", "4g", 0.2242, 0, 0], ["Rb", "4j", 0, 0.2384, 0.5], ["Cl", "2c", 0.5, 0, 0.5], ["F", "2d", 0, 0, 0.5], ["F", "4e", 0.25, 0.25, 0]]}}, "values": {"formation_energy_eV_per_atom": -2.706, "energy_above_hull_meV_per_atom": 52, "cohesive_energy_eV_per_atom": 3.62, "band_gap_eV": 5.75, "gap_is_direct": true, "least_direct_gap_eV": 5.75, "density_g_per_cm3": 3.6, "volume_Å3_per_atom": 25.04, "magnetic_order": "none", "dimensions_of_bonding": 3, "is_polar": false, "nearest_neighbours_Å": {"Rb–F": 2.76, "Rb–Cl": 3.09}, "neighbours": {"Rb1": "4 F (2 at 2.76 and 2 at 2.94 Å) and 2 Cl at 3.10 Å [RbF₄Cl₂ octahedron, angles 83 to 97°]", "Rb2": "5 F (1 at 2.77 and 4 at 2.93 Å) and 1 Cl at 3.09 Å [RbF₅Cl octahedron, angles 87 to 93°]", "Cl": "6 Rb (2 at 3.09 and 4 at 3.10 Å)", "F1": "6 Rb (4 at 2.76 and 2 at 2.77 Å)", "F2": "6 Rb (4 at 2.93 and 2 at 2.94 Å)"}, "shortest_distances_of_other_pairs_Å": {"Rb–Rb": 3.67}, "lowest_mixture_of_other_formulas": [{"formula": "RbF", "space_group": "Fm-3m", "share_of_atoms": 0.75, "formation_energy_eV_per_atom": -2.916, "structure_is_from": "the Materials Project"}, {"formula": "RbCl", "space_group": "Pm-3m", "share_of_atoms": 0.25, "formation_energy_eV_per_atom": -2.282, "structure_is_from": "the Materials Project"}], "energy_above_that_mixture_meV_per_atom": 52}, "notes_on_the_results": {"notes": ["The RbCl in the mixture lies 5 meV per atom below its usual form, which is in space group Fm-3m (COD 9009736).", "The relaxed crystal is itself among the listed phases, one from Alexandria.", "No moments survive from a start with parallel spins.", "The band gap is direct, at Γ."], "on_the_method": {"known_error": "On compounds with a large volume per atom in our tests, it missed measured formation enthalpies by 0.06 eV per atom and volumes by 1.7% on average. Its competing phases and elements may have used any of our builds. Put on one zero, their energies agreed within 0.13 meV per atom in nine of ten, but about one magnetic run in fifty ended in another state."}}, "run_times": {"relaxation_and_ground_state": ["The learned potential PET-MAD, first guess at the structure, which DFT may not use (8 atoms): 11 s on 4 vCPUs (Intel Xeon).", "r²SCAN+rVV10 single point, 2 runs (8 atoms): 9 s (54 k-points, spin-polarised) and 15 s (224 k-points) on 4 vCPUs (Intel Xeon).", "r²SCAN+rVV10 relaxation (8 atoms, 54 k-points, 5 steps): 16 s on 4 vCPUs (Intel Xeon).", "r²SCAN+rVV10 single point with band energies, 2 runs (8 atoms, 54 k-points): 10 s (bands at 4 k-points) and 19 s (bands at 76 k-points) on 4 vCPUs (Intel Xeon).", "Together these used 5.3 vCPU-minutes."]}}